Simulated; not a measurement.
{"formula": "La8Ag2Au", "space_group": "C2/m", "property": "Mössbauer parameters", "of": {"nucleus": "197Au"}, "method": {"name": "r²SCAN", "program": "dft", "known_error": "Those of linear gold(I) were 11 to 38% too small, and those of square-planar gold(III) up to 1.9 mm/s off, most of all where the measured one is near zero."}, "notes": ["Spin–orbit coupling is left out, which can move the gradients at and beside Au. In our tests it moved some heavy elements' by next to nothing, and Bi's in Bi₂Se₃ by over half.", "Where the asymmetry is near 1, the signs and Vzz's axis say little.", "The line was fitted to shifts from −1.47 to +2.45 mm/s, so one outside that range may be further off."], "structure": {"cell": {"a": 19.196, "b": 5.389, "c": 7.159, "beta": 108.75}, "sites": [["La", "4i", 0.0888, 0, 0.4675], ["La", "4i", 0.1691, 0, 0.0106], ["La", "4i", 0.2991, 0, 0.6623], ["La", "4i", 0.48, 0, 0.2172], ["Ag", "4i", 0.3285, 0, 0.2622], ["Au", "2a", 0, 0, 0]], "relaxed_in": "r²SCAN", "starting_structure": "a calculated one from the Alexandria database"}, "values": {"sites": {"Au": {"isomer_shift_mm_per_s": null, "quadrupole_splitting_mm_per_s": -0.48, "Vzz_1e21_V_per_m2": -4.1, "asymmetry": 0.84, "Vzz_axis": "along c"}}}, "ground_state": {"method": "r²SCAN", "program": "dft", "energy_above_hull_meV_per_atom": null, "magnetic_order": "none"}, "notes_on_the_results": {"notes": ["The parameters are for atoms at rest. Velocities are for the γ ray of 77.3 keV. The splitting has the sign of eQVzz, for the ground level's tabulated quadrupole moment Q of +547 mb (Stone, IAEA, INDC(NDS)-0833, 2021).", "At Au the isomer shift comes out as +6.83 mm/s.", "At Au, a coarser mesh of k-points changes the quadrupole splitting by 0.02 mm/s.", "By Löwdin's projections in the DFT code, Au's d orbitals hold 9.55 electrons, and dxy + dx²−y² − (dxz + dyz)/2 − dz² is 0.00, with z along the axis of Vzz. These counts move charge from anions to cations, so they compare only between sites with like neighbours, and to about 0.03 electron. A positive imbalance makes Vzz more positive, but uneven p orbitals, which aren't counted, often outweigh it.", "The isomer shift is against a source in Pt, from the density at the nucleus by a straight line that is fitted to the measured shifts of 12 sites. It misses those by nearly a fifth of their range, so the shift isn't given as a value.", "The remaining notes are on the crystal's structure and ground state.", "We don't give the energy above the hull, which is in doubt."]}, "run_times": {"this_property": ["r²SCAN single point with electric field gradients (11 atoms, 576 k-points): 4.6 min on 4 vCPUs (Intel Xeon).", "r²SCAN single point with electric field gradients on a coarser k-mesh as a check (11 atoms, 240 k-points): 86 s on 4 vCPUs (Intel Xeon).", "r²SCAN single point (11 atoms, 240 k-points): 21 s on 16 vCPUs (AMD EPYC).", "Together these used 30 vCPU-minutes."]}}